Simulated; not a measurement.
{"film": "amorphous In–Ga–Zn oxide (In:Ga:Zn = 1:3:6)", "defect": "one added O", "series": "Added O atoms in amorphous In–Ga–Zn oxide (In:Ga:Zn = 1:3:6), from site to site", "method": "Plane-wave PAW DFT in our DFT code, at the one k-point (¼, ¼, ¼) and at the film's own fixed lattice. r²SCAN found the structures, with the middle of a smooth cutoff at 330 eV in the searches and then at 540 eV. HSE06, DD-PBE0 and HISS are single points at those structures, at 510 eV. DD-PBE0 has 1/ε∞ = 0.288 of exact exchange, by the film's calculated ε∞, and HISS is a double range-separated hybrid. An even number of electrons was relaxed without spin, and then tested for a lower magnetic state in r²SCAN, but in the hybrids only at a peroxide's saddles with a narrow gap. \"HSE06, relaxed\" is no single point, but has each structure converged again in HSE06. At each charge DFT relaxed starting structures about the site. Where a first round of those gave a form of the wanted sort, with an even number of electrons, a learned potential proposed more. The lowest form of that sort was taken, which needn't be the lowest in the cell. Where hops were searched, it then settled, step by step, into any lower minimum that it reaches with its charge kept, either over less than 0.2 eV or, if that minimum is no hop away, by a way no higher than its lowest hop. The film wasn't annealed about it. At −2 the added O is an oxide ion like the rest, and is taken to be the one that is left over when all O are matched to the perfect film's sites by the least movement. At 0 two O are bonded, as a peroxide. The first starts lay within about 3.5 Å of the chosen O, and were followed wherever they relaxed to. The charge −1, which has one hole within 4.2 Å of the added O, was searched from their forms. A single hole counts as trapped if two atoms have at least 0.45 of its spin in r²SCAN, by Hirshfeld's moments. r²SCAN tends to spread a hole, and to distort the film too little about it. It may find none where a hybrid would, and the hybrids' single points may bind one too weakly. That, or a missed form, would make the correlation energy U too low. So a hole was also relaxed in HSE06 directly, with the metals pushed back from one O near the defect, and the spin set there. It began from r²SCAN's lowest minimum, or from the form with no hole, and r²SCAN's starts may include its result. In \"HSE06, relaxed\", levels and comparisons between sites take the lower of the two forms, unless that hole went over 4.2 Å away. Where it's over 0.1 eV the lower, those comparisons leave out the other methods' values that involve this charge, as a film's means always do. They leave out those values in every method where HSE06's hole didn't stay at the defect, and r²SCAN's lies over 0.2 eV above one that spread or went elsewhere. A formation energy has the Fermi level at the same method's conduction edge, counts O from ½O₂ at rest, and has Kumagai and Oba's correction for a charge's images. A level (q/q′) is the Fermi level at which those charges' lowest forms tie. Unless they say otherwise, levels are counted from the same method's conduction edge in the perfect cell, with its atoms at rest, so a positive one is in the band. The valence edge is that cell's highest filled level, and a level under it means that the holes would rather be in the band. Two charges' forms may lie at different places, and what is calculated from both then includes the energy of that move. The edges are from a 2×2×2 mesh through Γ. Electrons that spread over more than a quarter of the atoms are the band's, and give no value. Atoms' charges and spins, lengths and harmonic wavenumbers are r²SCAN's, the last with all but the defect's own atoms held. A free energy adds the ideal gases, those atoms' modes and an O₂'s spin states, less the chosen O's three modes for each O of the film that those atoms include or replace, and no other change in the film's vibrations or edges. To see whether the glass itself had relaxed, each of r²SCAN's forms was undone and relaxed, which can miss a gain. A form one hop away wasn't, and may include one. It's the end of a hop that was recorded, and others may end lower. In, Ga and Zn count as bonded to O, F or N within 2.65, 2.35 and 2.5 Å, and to Cl within 0.35 more. Two anions are bonded within 2.1 Å, or 2.3 with Cl. A metal's count of O leaves out an added O₂. Its bond to O is broken or made if it passes that length by 0.15 Å on both sides. Coordinates are in Å from the middle of the defect's anions, or from the O that has most of a lone hole, as are a form's distances to the chosen site and to other forms. The film's change leaves out any atom that is added or taken out, with its bonds.", "film's_making": "The film is modelled by 8 cubic, periodic and stoichiometric cells of 154 atoms, with no surface and no hydrogen of their own. A learned potential cooled each from a melt, at 10 K/ps from 1,900 to 700 K, at no pressure. r²SCAN relaxed the cells to zero pressure, though a cube keeps a shear stress of about 1 GPa, and aged them: it put a vacancy (neutral, and +2) or a proton at each O, or a hydride beside each metal atom, relaxed, undid that and relaxed again, and kept any form that was over 0.04 eV lower with no O–O or metal–metal bond. A wider search can still find lower ones. A sputtered or ALD film isn't made so, and its structure may differ.", "known_errors": "At 30 sites of ten such defects in three compositions, r²SCAN's search was repeated with up to twice the starts and other random shakes. Of their 55 forms, 51 kept their energy within 0.05 eV. The other four differed by 0.3 to 0.5 eV (20 to 35% of r²SCAN's mean gap), two each way, so a search can miss a lower form. In cells four times as large, relaxed again in r²SCAN at the lower cutoff and with no new search, 55 formation energies moved by 0.13 eV, and 39 levels by 0.12 (root mean squares; both about 9% of that gap). Those of charged added O, of two holes and of two trapped electrons moved by up to 0.5. At the same structures, 16 r²SCAN levels differed in VASP by 0.04 eV, and 47 formation energies by 0.08 (root mean squares; 3 and 6% of that gap). From each method's conduction edge, 27 two-electron levels of added O, and of N, F or Cl in an O's place, lay on average 0.60 eV higher in r²SCAN than in the RPA with G₀W₀'s edge, and 0.42 higher in HSE06 (20 and 14% of G₀W₀'s gap). DD-PBE0's and HISS's differed from the RPA's by 2 and 4% of it (root mean squares).", "lab_check": "No energy or level of this defect in an amorphous film was compared with a measurement, so those and their trends with composition are unchecked. We found no sound measured energy of a peroxide of In, Ga or Zn. In crystals, the enthalpies of making Li₂O₂, SrO₂ and BaO₂ from their metals' oxides and O₂ were compared with measured ones, at 298 K and with r²SCAN's harmonic modes. HSE06's were too high by 0.29 eV for each added O (a root mean square; 49% of their size), which misses our bar of 0.2 eV, DD-PBE0's by 49%, HISS's by 41% and r²SCAN's by 27%. HSE06's changes between metals were off by 17% of the measured changes, within our bar of 50%. HSE06's gap of amorphous InGaZnO₄ is 21% under measured ones, and DD-PBE0's and HISS's are 8 to 9% over.", "cell": {"atoms": "In7 Ga21 Zn42 O84", "side_Å": 12.53, "film's_density_g/cm³": 5.44}, "site": "cell 3, site 120, an O that was chosen at random, apart from its cell's others", "cell's_gap_eV": {"r²SCAN": 1.51, "HSE06": 2.72, "DD-PBE0": 3.8, "HISS": 3.64, "HSE06, relaxed": 2.77}, "calculated_static_permittivity_in_the_correction": 11.7, "charges": [{"charge": "0", "starting_structures": "48", "it_is": "a peroxide ion", "bonds": ["O–O at 1.478 Å"], "its_anions": [{"atom": "O", "its_metals_(and_how_many_O_each_has)": "Ga at 1.92 Å (4 O), Zn at 2.23 Å (4 O)", "Bader_charge_e": -0.7}, {"atom": "O", "its_metals_(and_how_many_O_each_has)": "Ga at 1.92 Å (4 O), Ga at 1.94 Å (4 O)", "Bader_charge_e": -0.73}], "from_the_chosen_site_Å": 2.99, "film's_change": {"furthest_move": "O by 0.65 Å", "move_over_0.5_Å": "1 O", "bonds_broken": "1 Ga–O and 2 Zn–O", "bonds_made": "1 Zn–O"}, "atoms_within_3.5_Å_xyz": "O -0.22 -0.37 -0.60; O 0.22 0.37 0.60; Ga -0.38 -0.78 2.01; Ga 2.11 0.72 0.34; Ga -1.42 0.73 -1.60; Zn 0.21 -2.56 -0.56; O -2.17 -0.60 1.68; O 2.32 0.71 -1.47; O 0.25 -2.44 1.50; Zn -2.69 -1.65 0.09; O 2.85 -0.55 1.34; O -2.94 -0.24 -1.34; O 2.03 2.49 0.77; O -1.91 2.43 -1.24; O -0.60 0.72 -3.24; Zn 1.09 1.49 -2.87; O -1.61 -3.03 -0.69", "its_own_atoms'_wavenumbers_cm⁻¹": [901, 571, 480, 365, 247, 211], "formation_energy_eV": {"r²SCAN": 1.0, "HSE06": 1.14, "DD-PBE0": 1.12, "HISS": 1.02, "HSE06, relaxed": 1.12}, "to_add_for_a_free_energy_eV": {"against": "0.2 bar of O₂"}}, {"charge": "−1", "starting_structures": "7, of which 6 spread the hole over many atoms", "its_anions": [{"atom": "O", "its_metals_(and_how_many_O_each_has)": "Ga at 1.85 Å (4 O), Ga at 1.93 Å (5 O)", "Bader_charge_e": -0.95, "spin": 0.58}], "atoms_with_at_least_0.1_of_the_hole's_spin": [{"atom": "O", "its_metals_(and_how_many_O_each_has)": "Ga at 1.85 Å (4 O), Ga at 1.93 Å (5 O)", "Bader_charge_e": -0.95, "spin": 0.58, "is_the_defect's_own_atom": true}, {"atom": "O", "its_metals_(and_how_many_O_each_has)": "Ga at 1.86 Å (4 O), Zn at 2.06 Å (4 O), Ga at 2.14 Å (5 O)", "Bader_charge_e": -1.13, "spin": 0.34, "from_the_first_Å": 2.19, "is_the_defect's_own_atom": false}], "from_the_chosen_site_Å": 3.93, "film's_change": {"furthest_move": "O by 0.92 Å", "move_over_0.5_Å": "2 O and 1 Zn", "bonds_broken": "1 Ga–O and 1 Zn–O", "bonds_made": "1 Zn–O"}, "atoms_within_3.5_Å_xyz": "O 0.00 0.00 0.00; Ga -0.45 -1.62 0.77; Ga 1.64 -0.26 -0.97; O -0.06 -1.28 -1.77; O 2.11 1.53 -0.61; O -0.01 -1.13 2.51; O -2.29 -1.64 0.53; O 2.58 -1.52 -0.04; Ga -1.34 -0.32 -2.71; Zn -1.00 2.13 2.00; O 0.12 -3.33 0.27; Ga -3.29 -0.18 1.05; O -2.35 0.62 2.48", "formation_energy_eV": {"r²SCAN": 0.3, "HSE06": 0.43, "DD-PBE0": -0.02, "HISS": 0.07, "HSE06, relaxed": 0.41}, "of_which_the_images'_correction_in_r²SCAN_eV": 0.13, "the_hole_as_it_relaxed_in_HSE06_directly,_with_that_method's_lengths_and_spins": {"its_anions": [{"atom": "O", "its_metals_(and_how_many_O_each_has)": "Zn at 1.93 Å (5 O), In at 2.12 Å (6 O), In at 2.19 Å (6 O)", "spin": 0.57}], "atoms_with_at_least_0.1_of_the_hole's_spin": [{"atom": "O", "its_metals_(and_how_many_O_each_has)": "Zn at 1.93 Å (5 O), In at 2.12 Å (6 O), In at 2.19 Å (6 O)", "spin": 0.57, "is_the_defect's_own_atom": true}, {"atom": "O", "its_metals_(and_how_many_O_each_has)": "Ga at 1.85 Å (4 O), Zn at 2.03 Å (5 O), Zn at 2.11 Å (4 O), In at 2.34 Å (6 O)", "spin": 0.17, "from_the_first_Å": 2.47, "is_the_defect's_own_atom": false}], "from_the_chosen_site_Å": 4.48, "from_the_other_charges'_forms_Å": {"0": 4.6, "−2": 0.1}, "film's_change": {"furthest_move": "Zn by 1.56 Å", "move_over_0.5_Å": "2 Zn and 3 O", "bonds_broken": "3 Zn–O", "bonds_made": "1 In–O and 3 Zn–O"}, "formation_energy_eV": {"HSE06, relaxed": 0.46}}}, {"charge": "−2", "starting_structures": "39", "it_is": "an oxide ion", "its_anions": [{"atom": "O", "its_metals_(and_how_many_O_each_has)": "Zn at 1.88 Å (5 O), In at 2.04 Å (6 O), In at 2.07 Å (6 O)", "Bader_charge_e": -1.27}], "from_the_chosen_site_Å": 4.51, "film's_change": {"furthest_move": "Zn by 1.48 Å", "move_over_0.5_Å": "2 Zn and 3 O", "bonds_broken": "1 Ga–O and 3 Zn–O", "bonds_made": "1 In–O, 1 Ga–O and 3 Zn–O"}, "atoms_within_3.5_Å_xyz": "O 0.00 0.00 0.00; Zn 1.06 0.09 1.56; In -0.78 1.39 -1.27; In -0.91 -1.86 0.01; O -1.80 -0.47 -1.88; O -0.25 -1.54 2.18; O 2.85 0.67 0.54; O 1.16 2.34 -1.58; O 0.66 1.84 2.44; O 2.24 -2.24 0.35; Ga 3.10 -0.86 -0.50; O 0.15 -2.77 -1.78; Zn -1.14 2.38 2.01; O -1.19 3.09 0.24; O -2.96 -1.52 0.30", "its_own_atoms'_wavenumbers_cm⁻¹": [661, 542, 170], "formation_energy_eV": {"r²SCAN": -1.19, "HSE06": -1.37, "DD-PBE0": -2.28, "HISS": -2.24, "HSE06, relaxed": -1.42}, "of_which_the_images'_correction_in_r²SCAN_eV": 0.51, "to_add_for_a_free_energy_eV": {"against": "0.2 bar of O₂"}}], "between_the_charges'_forms_in_r²SCAN_Å": {"0 and −1": 1.6, "0 and −2": 4.6, "−1 and −2": 5.7}, "levels_from_the_conduction_edge_eV": {"(0/−2)": {"r²SCAN": -1.1, "HSE06": -1.25, "DD-PBE0": -1.7, "HISS": -1.63, "HSE06, relaxed": -1.27}, "(0/−1)": {"r²SCAN": -0.7, "HSE06": -0.71, "DD-PBE0": -1.13, "HISS": -0.96, "HSE06, relaxed": -0.72}, "(−1/−2)": {"r²SCAN": -1.49, "HSE06": -1.8, "DD-PBE0": -2.27, "HISS": -2.3, "HSE06, relaxed": -1.83}}, "those_levels_over_the_valence_edge_eV": {"(0/−2)": {"r²SCAN": 0.42, "HSE06": 1.47, "DD-PBE0": 2.1, "HISS": 2.01, "HSE06, relaxed": 1.5}, "(0/−1)": {"r²SCAN": 0.81, "HSE06": 2.01, "DD-PBE0": 2.67, "HISS": 2.68, "HSE06, relaxed": 2.05}, "(−1/−2)": {"r²SCAN": 0.02, "HSE06": 0.93, "DD-PBE0": 1.53, "HISS": 1.34, "HSE06, relaxed": 0.94}}, "correlation_energy_U,_the_second_electron's_level_less_the_first's_eV": {"r²SCAN": -0.79, "HSE06": -1.09, "DD-PBE0": -1.13, "HISS": -1.35, "HSE06, relaxed": -1.11}, "stablest_of_these_charges_at_the_conduction_edge,_before_any_hop": {"r²SCAN": "−2", "HSE06": "−2", "DD-PBE0": "−2", "HISS": "−2", "HSE06, relaxed": "−2"}, "those_methods_agree_on_it": true, "repeats": [{"method": "r²SCAN in VASP 6.6.1, with its usual PAW potentials (In_d, Ga_d, Zn and O), at 600 eV and at the same k-point and structures. Where a filled level lies within 0.5 eV of the conduction edge, the lower of a singlet and a triplet is taken. A charged cell's PBEsol start warns of BRMIX, as it begins from neutral atoms. The gases, the alignment, the gap and the edge are VASP's own, the last two from a run at Γ alone.", "cell's_gap_eV": 1.47, "formation_energy_by_charge_eV": {"0": 1.0, "−2": -1.25}, "level_(0/−2)_from_the_conduction_edge_eV": -1.13}], "notes": ["At charge −1, r²SCAN's search also reached a form that is 0.41 eV lower, but isn't counted, as it spreads its hole over many atoms."], "note_on_the_runs": "A run of rough relaxations has up to four, with the time of all and the steps of the longest.", "run_times": ["rough r²SCAN relaxations of a search, in our DFT code, 34 runs (154 to 155 atoms): 70 to 2,033 s each on 4 vCPUs (AMD EPYC, Intel Xeon).", "relaxations with a learned potential, and not DFT, 2 runs (155 atoms): 6 s each on one shared H100.", "r²SCAN relaxation and single point, in our DFT code, 3 runs (155 atoms): 273 to 527 s each on 8 vCPUs (AMD EPYC 9755).", "single points in HSE06, DD-PBE0, HISS, with the search for lower states, in our DFT code, 3 runs (155 atoms): 36 to 92 s each on one H100.", "HSE06 relaxation and single point, in our DFT code, 4 runs (155 atoms): 20 to 71 s each on one H100.", "r²SCAN force constants by finite differences, in our DFT code, 3 runs (154 to 155 atoms): 234 to 506 s each on 8 vCPUs (AMD EPYC, AMD EPYC 9755).", "the molecule O₂ in each method, in our DFT code (2 atoms): 270 s on 8 vCPUs (AMD EPYC).", "rough r²SCAN relaxations of a search, in our DFT code (154 atoms): 47 s on 8 vCPUs (AMD EPYC).", "r²SCAN relaxation and single point, in our DFT code (154 atoms): 11 s on one H200.", "single points in HSE06, DD-PBE0, HISS, with the search for lower states, in our DFT code (154 atoms): 47 s on one H200.", "HSE06 relaxation and single point, in our DFT code (154 atoms): 19 s on one H200.", "single points in r²SCAN, HSE06, DD-PBE0, HISS, with the search for lower states, in our DFT code (154 atoms): 92 s on one H200.", "single points in HSE06, with the search for lower states, in our DFT code (154 atoms): 34 s on one H200."]}